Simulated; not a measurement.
{"formula": "SrCr2O7", "space_group": "P4_2/nmc", "property": "effective masses", "method": {"name": "r²SCAN without spin–orbit coupling or phonons, as the bare bands' conductivity masses, averaged over each edge's carriers at 300 K", "program": "The DFT code and BoltzTraP2 26.3.1"}, "notes": ["A carrier's mass is the harmonic mean over directions.", "The distance to the next band is the least at one k-point, among the states within 0.1 eV of the edge.", "A density-of-states mass gives the effective density of states at 300 K, and can lie under the conductivity mass where a band isn't parabolic.", "The remaining notes are on the crystal's structure and ground state.", "In a chromate or an alkali metal's vanadate, the gap in r²SCAN can be too wide, as four were by 15 to 23% in our tests."], "caution": "Some of these results are doubtful; see the notes after them.", "structure": {"origin_choice": 2, "cell": {"a": 11.153, "c": 9.598}, "sites": [["Sr", "8f", 0.0509, 0.9491, 0.25], ["Cr", "8g", 0.25, 0.1115, 0.517], ["Cr", "8g", 0.25, 0.6005, 0.9471], ["O", "4c", 0.75, 0.25, 0.1064], ["O", "4d", 0.25, 0.25, 0.4302], ["O", "8g", 0.25, 0.0059, 0.3988], ["O", "8g", 0.25, 0.5983, 0.1172], ["O", "16h", 0.0356, 0.6319, 0.6101], ["O", "16h", 0.1053, 0.1336, 0.1134]], "relaxed_in": "r²SCAN", "starting_structure": "a measured one from the Crystallography Open Database"}, "values": {"electron_mass_mₑ": 11, "electron_masses_by_direction_mₑ": {"in the ab plane": 11, "along c": 11}, "electron_density_of_states_mass_mₑ": 9.0, "effective_density_of_conduction_states_at_300_K_per_cm3": 6.8e+20, "conduction_bottom_at": "Γ", "distance_to_the_next_conduction_band_eV": 0.0, "hole_mass_mₑ": 32, "hole_masses_by_direction_mₑ": {"in the ab plane": 36, "along c": 27}, "hole_density_of_states_mass_mₑ": 19, "effective_density_of_valence_states_at_300_K_per_cm3": 2.1e+21, "valence_top_at": "A", "distance_to_the_next_valence_band_eV": 0.0}, "ground_state": {"method": "r²SCAN", "program": "dft", "energy_above_hull_meV_per_atom": 0, "magnetic_order": "none"}, "notes_on_the_results": {"notes": ["Two bands meet at the valence top, to within 5 meV."], "on_the_method": {"known_error": "We have no test on bands as narrow as its electrons' and holes', whose masses depend strongly on the functional, and whose real carriers often hop as small polarons."}}, "run_times": {"this_property": ["r²SCAN single point with band energies, 8 runs (80 atoms, 8 k-points): from 14 s (bands at 1 k-point) to 3.9 min (bands at 160 k-points) on 16 vCPUs (AMD EPYC), summing to 18 min.", "BoltzTraP2, band interpolation and Boltzmann transport (80 atoms, 46 bands, 92 irreducible k-points): 5 s on 4 vCPUs (Intel Xeon).", "Together these used 4.8 vCPU-hours."]}}